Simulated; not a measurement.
{"formula": "Gd3NbO7", "space_group": "C222_1", "property": "infrared spectrum", "method": {"name": "PBEsol, from the harmonic vibrations at Γ and the Born charges", "program": "dft", "known_error": "In our tests of r²SCAN on 200 measured infrared and Raman lines of 41 crystals, half of the frequencies were within 1.6% and nine in ten within 7%, soft ones worst, but no intensity was compared with a measurement; none of those tests was in PBEsol."}, "notes": ["By symmetry, the optical modes are 14A, seen in Raman spectra alone; and 18B1 + 15B2 + 16B3, seen in both Raman and infrared spectra.", "The lines are at their harmonic, transverse frequencies. Stability away from Γ wasn't calculated. Only some are described one by one, mostly the strongest. Intensities are areas, averaged over directions and for a mole of the formula as it's written. A relative one has the largest as 100. Brackets give the direction of the field that is absorbed. Only the main shares of the kinetic energy are given. A line with no motion named may still stretch bonds.", "The remaining notes are on the crystal's structure and ground state.", "In a wide-gap oxide of Ti, V, Nb, Ta, Mo or W, the gap in r²SCAN is typically 0 to 15% below the measured edge of absorption, by our tests.", "r²SCAN can choose the wrong magnetic order, or give one to a crystal that really has none."], "caution": "The crystal's structure or ground state is in some doubt; see the notes after the results.", "values": {"infrared_active_lines": 49, "strongest_line_cm-1": 337, "its_intensity_km_per_mol": 2361, "total_intensity_km_per_mol": 13683, "highest_polar_longitudinal_frequency_cm-1": 831, "lines": [{"frequency_cm-1": 69, "symmetry": "B1 (∥ c)", "relative_intensity": 0, "raman_active": true, "kinetic_energy": "Gd 72%, O 24%"}, {"frequency_cm-1": 203, "symmetry": "B2 (∥ b)", "relative_intensity": 24, "raman_active": true, "kinetic_energy": "O 41%, Gd 40%, Nb 19%"}, {"frequency_cm-1": 225, "symmetry": "B1 (∥ c)", "relative_intensity": 79, "raman_active": true, "kinetic_energy": "O 82%"}, {"frequency_cm-1": 240, "symmetry": "B1 (∥ c)", "relative_intensity": 26, "raman_active": true, "kinetic_energy": "O 96%"}, {"frequency_cm-1": 278, "symmetry": "B2 (∥ b)", "relative_intensity": 70, "raman_active": true, "kinetic_energy": "O 87%"}, {"frequency_cm-1": 337, "symmetry": "B3 (∥ a)", "relative_intensity": 100, "raman_active": true, "kinetic_energy": "O 72%, Nb 23%"}, {"frequency_cm-1": 394, "symmetry": "B2 (∥ b)", "relative_intensity": 42, "raman_active": true, "kinetic_energy": "Nb 50%, O 48%", "motion": "stretches Nb–O"}, {"frequency_cm-1": 614, "symmetry": "B1 (∥ c)", "relative_intensity": 21, "raman_active": true, "kinetic_energy": "O 99%", "motion": "stretches Nb–O"}, {"frequency_cm-1": 621, "symmetry": "B2 (∥ b)", "relative_intensity": 29, "raman_active": true, "kinetic_energy": "O 94%", "motion": "stretches Nb–O"}, {"frequency_cm-1": 829, "symmetry": "B3 (∥ a)", "relative_intensity": 1, "raman_active": true, "kinetic_energy": "O 100%", "motion": "stretches Nb–O"}], "all_absorbing_lines_cm-1": [69, 82, 85, 85, 96, 114, 118, 120, 126, 137, 158, 166, 171, 176, 185, 203, 214, 225, 239, 240, 246, 270, 278, 282, 285, 287, 307, 337, 339, 343, 355, 371, 373, 375, 394, 410, 425, 443, 453, 460, 483, 488, 539, 572, 614, 621, 628, 671, 829], "their_relative_intensities": [0, 0, 0, 7, 2, 6, 9, 1, 2, 2, 7, 7, 0, 19, 0, 24, 3, 79, 3, 26, 0, 18, 70, 0, 1, 1, 14, 100, 3, 6, 0, 1, 2, 0, 42, 2, 9, 8, 4, 13, 12, 0, 3, 8, 21, 29, 13, 1, 1]}, "structure": {"cell": {"a": 7.601, "b": 10.618, "c": 7.522}, "sites": [["Gd", "4a", 0.0349, 0, 0], ["Gd", "8c", 0.2324, 0.2685, 0.7593], ["Nb", "4a", 0.5024, 0, 0], ["O", "4b", 0, 0.1288, 0.25], ["O", "4b", 0, 0.5653, 0.25], ["O", "4b", 0, 0.8612, 0.25], ["O", "8c", 0.1762, 0.3729, 0.0439], ["O", "8c", 0.204, 0.3778, 0.4771]], "relaxed_in": "r²SCAN", "starting_structure": "a calculated one from the Materials Project"}, "ground_state": {"method": "r²SCAN", "program": "dft", "energy_above_hull_meV_per_atom": 0, "magnetic_order": "antiferromagnetic", "kind_of_order_is_decided_in_this_method": false}, "notes_on_the_results": {"notes": ["Perturbation theory here doesn't take r²SCAN with spin, so the crystal was relaxed again in PBEsol. These results are for that crystal, and the structure that is given is the one from which it began. The new cell is 2.0% smaller, and its gap on the k-mesh is 2.73 eV.", "The Born charges, as means over directions and each element's atoms, are 4.09 for Gd, 7.08 for Nb and −2.77 for O.", "The remaining notes are on the crystal's structure and ground state.", "The magnetic order is undecided, since the lowest states are too close to rank with confidence.", "The gap depends on the order: in r²SCAN and on the same k-points, another state, with a net moment of 7.0 μB per formula unit, has a gap that is 0.16 eV narrower."]}, "run_times": {"this_property": ["PBEsol single point (22 atoms, 36 k-points, spin-polarised): 40 s on 4 vCPUs (AMD EPYC).", "PBEsol single point (22 atoms, 128 k-points, spin-polarised): 31 s on 16 vCPUs (AMD EPYC).", "PBEsol relaxation (22 atoms, 36 k-points, spin-polarised, 7 steps): 58 s on 16 vCPUs (AMD EPYC).", "PBEsol single point with band energies, 2 runs (22 atoms, 128 k-points, spin-polarised): 63 s (bands at 10 k-points) and 2.0 min (bands at 74 k-points) on 16 vCPUs.", "PBEsol DFPT Γ-point phonons, permittivity and Born charges with their ground state (22 atoms, 60 k-points, 160-point k-mesh for the field's response in a reduced basis, spin-polarised): 24 min on 16 vCPUs (AMD EPYC).", "Together these used 7.5 vCPU-hours."]}}